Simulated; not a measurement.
{"formula": "Sr4LaY3Te8", "space_group": "R-3m", "property": "orbital make-up of the electronic states", "method": {"name": "r²SCAN+rVV10, with Löwdin's projections of the states", "program": "our DFT code", "known_error": "In our tests on 61 crystals, our DFT code and VASP agreed within 0.05 eV on a centre and 1 point on a share nine times in ten, but another choice of orbitals often changes a share by 10 to 60% of itself, and typically moves a centre by 0.1 eV, or by 0.3 for an early metal's d and 0.7 for a metal's p."}, "notes": ["Our DFT code projects the states on free atoms' orbitals, made orthogonal by Löwdin's method, and our own script averages over energy, so counts and shares are approximate.", "A shell's centre is the mean energy of the middle 80% of its filled states, over all its element's atoms, and its marks are the means around their 10% and 90% points. Its count includes its share of the bonds, so a formally empty shell has one too.", "Energies are from the Fermi level, and states are counted down to −12 eV, or −17 for La 5d, Y 4d, Te 5s and Te 5p. A shell may have gaps between its marks, so its centre is a mean and needn't be a level. Weight in a distant band can pull a mark far out, and the centre too.", "Densities of states are of both spins, and are converged to about 5%, except beside narrow peaks and in dips. Those at the Fermi level are averaged over about 0.1 eV, so beside a steep edge they take in its tail.", "The rest of the states lies in shells that aren't named, such as most elements' outer s, or in no orbital, as between the atoms. Most metals' empty p shells aren't projected on, so their neighbours' counts and shares take in part of that weight.", "The empty d shell of Sr is projected on for the shares, and not for the counts.", "The d shells of Sr, La and Y are wide enough to take in part of the neighbours' states, so their weight in the filled states and at the Fermi level can be too high.", "The f shell of La is empty in the free atom, so its count is mixed in from other states, and its weight in the filled states and at the Fermi level depends much on the projection.", "These states are calculated without spin–orbit coupling, which would split Te 5p."], "structure": {"cell": {"a": 8.997, "c": 22.595}, "sites": [["Sr", "3a", 0, 0, 0], ["Sr", "9e", 0.5, 0, 0], ["La", "3b", 0, 0, 0.5], ["Y", "9d", 0.5, 0, 0.5], ["Te", "6c", 0, 0, 0.2439], ["Te", "18h", 0.1626, 0.8374, 0.0876]], "relaxed_in": "r²SCAN+rVV10", "starting_structure": "a calculated one from the Alexandria database"}, "values": {"filled_shells": {"La 5d": {"electrons_per_atom": 2.3, "centre_eV": null, "lower_mark_eV": null, "upper_mark_eV": -0.2}, "La 4f": {"electrons_per_atom": 0.2, "centre_eV": -2.54, "lower_mark_eV": -4.3, "upper_mark_eV": -0.1}, "Y 4d": {"electrons_per_atom": 2.1, "centre_eV": null, "lower_mark_eV": null, "upper_mark_eV": -0.2}, "Te 5s": {"electrons_per_atom": 1.7, "centre_eV": -12.45, "lower_mark_eV": -12.7, "upper_mark_eV": -12.3}, "Te 5p": {"electrons_per_atom": 4.9, "centre_eV": -4.09, "lower_mark_eV": -5.2, "upper_mark_eV": -3.2}}, "states_at_the_fermi_level_per_eV_per_atom": 0.43, "mean_states_per_eV_per_atom_in_ranges_from_the_fermi_level": {"−1.5 to 0 eV": 0.17, "−0.3 to 0 eV": 0.41, "0 to 0.3 eV": 0.45, "0 to 1.5 eV": 1.03}, "shares_at_the_fermi_level_percent": {"Y 4d": 49, "Sr 4d": 20, "La 5d": 15, "Te 5p": 7, "La 4f": 2, "the rest": 7}, "states_at_the_fermi_level_per_eV_per_atom_of_its_element": {"Sr 4d": 0.34, "La 5d": 1.03, "La 4f": 0.17, "Y 4d": 1.11, "Te 5s": 0.004, "Te 5p": 0.063}}, "ground_state": {"method": "r²SCAN+rVV10", "program": "our DFT code", "energy_above_hull_meV_per_atom": 44, "magnetic_order": "none"}, "notes_on_the_results": {"notes": ["Part of La 5d lies far down, among the s bands, which pull its lower mark down to −9.3 eV, and can pull its centre too, which comes out at −3.33 eV, so neither is given as a value.", "Part of Y 4d lies far down, among the s bands, which pull its lower mark down to −9.0 eV, and can pull its centre too, which comes out at −3.25 eV, so neither is given as a value.", "Within 1.5 eV of the Fermi level the density of states, per eV and atom and averaged over about 0.1 eV, is highest (2.46) at +1.30 eV. Unaveraged, it is under 0.002, as in a gap or a very light band, from about −2.46 to −1.11 eV."]}, "run_times": {"this_property": ["Our DFT code, r²SCAN+rVV10 single point with density of states, 2 runs (16 atoms, 5×5×5 k-mesh, 9×9×9 k-mesh for the density of states): 57 s to 2.0 min each on 16 vCPUs (Intel Xeon).", "Of these, the runs added for the analysis of the shells (methods run: r²SCAN+rVV10) used 32 vCPU-minutes.", "Of these, the runs added for the analysis of the Fermi level (methods run: r²SCAN+rVV10) used 15 vCPU-minutes.", "A calculation may also rest on runs that weren't added for it."]}}